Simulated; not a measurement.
{"material": "amorphous Ge₂₇As₂₀Te₅₃", "family": "selector and phase-change alloys", "design": {"base": "Te", "second": "Ge", "second_percent": 27, "third": "As", "third_percent": 20, "fourth": null, "fourth_percent": 0}, "nominal_atomic_percent": {"As": 20.0, "Ge": 27.0, "Te": 53.0}, "method": "A learned potential (a NEP) cooled 6 melts of about 100 atoms (starting temperature 1200 K) at 0.7 K/ps, under 0.3 GPa, and another, PET-MAD, annealed them. r²SCAN+rVV10 then relaxed each glass's atoms and volume at 0 K. The melts were cooled under a load, which was chosen to bring six trial glasses near their measured densities. So fast a quench leaves more disorder than a real glass has, and the composition may really crystallise or unmix. The cells were relaxed in r²SCAN+rVV10 at one k-point, without spin, first by VASP and then more tightly by our DFT code, which moved a cell's atoms by up to 0.17 Å. The density, the neighbours, the spectrum and HSE06's levels are our DFT code's, of the cells as it left them. The moduli, the formation energy and any dielectric constant are VASP's, of the cells as VASP had left them. A cell counts as relaxed if no force is over 0.15 eV/Å. A learned potential proposes how the ions follow a strain or a field, and directions in which it slides are pinned. That can leave one cell's modulus a fifth too high. The moduli are Voigt's averages, an upper bound. Neighbours are counted within 0.4 Å of the sum of their covalent radii but not across four-membered rings, and their means are over the atoms. The mean bond length averages each kind of bond's median. The formation energy is from the elements' crystals and molecules, whose runs had their own cutoff and k-meshes, with no correction. The electrons' responses are plain r²SCAN's. The spectrum is our DFT code's, of independent electrons on a 2×2×2 mesh, with the empty bands raised by HSE06's shift. Tauc's line is fitted where α is 100,000 to 400,000 per cm. The index is at 1550 nm, from that spectrum alone. The index leaves out the defects' absorption, below the Tauc gap or under 0.25 eV in r²SCAN. A nearly gapless cell's index can be a fifth from the others'. In plain r²SCAN the mean gap of the cells is 0.50 eV at Γ, but 0.39 eV on the spectrum's mesh, so a gap at Γ can overstate a cell's band gap.", "check_against_measurements": {"summary": "Against measurements on chalcogenide films and glasses, this method's mean error, and its root-mean-square error in a change, were: density 3% low and 4% (32 cases, and 1 with no value); Young's modulus 14% low and 20% (32 cases); index 7% high and 11% (18 cases); dielectric constant κ 4% high and 24% (8 cases, and 2 with no value); Tauc gap 22% low and 29% (27 cases). Over amorphous materials of all sorts, they were 1% high and 2% for 50 bond lengths, and 1% high and 13% for 53 coordination numbers. Between like materials the Tauc gap did no better than predicting no change. There were too few cases to judge dielectric constant κ. No formation energy or thermal conductivity was compared. The check didn't have our DFT code's relaxation, spectra and levels, so the errors with those are untested.", "properties": {"density": {"bar": "met", "least_change_taken_as_resolved": "10%"}, "Young's modulus": {"bar": "missed, with an error in a change of 20%, against a bar of 13% and 44% for predicting no change", "least_change_taken_as_resolved": "22%"}, "refractive index": {"bar": "missed, with an error in a change of 11%, against a bar of 3.5% and 22% for predicting no change", "least_change_taken_as_resolved": "13%"}, "mean bond length": {"bar": "missed, with an error in a change of 2.7% among films, against a bar of 2% and 22% for predicting no change", "least_change_taken_as_resolved": "4%"}, "mean coordination number": {"bar": "missed, with an error in a change of 13% (15% among films), against a bar of 10% and 69% for predicting no change", "least_change_taken_as_resolved": "17%"}}, "failed": {"Tauc gap, between like materials": "an error in a change of 29%, against a bar of 9% and 24% for predicting no change"}}, "density_g_per_cm3": {"mean": 5.295, "standard_error": 0.028, "cells": 6}, "youngs_modulus_gpa": null, "refractive_index": {"mean": 4.254, "standard_error": 0.091, "cells": 6}, "static_dielectric_constant": {"mean": 25.352, "standard_error": 2.694, "cells": 4}, "tauc_gap_ev": {"mean": 0.594, "standard_error": 0.058, "cells": 6}, "mean_coordination": {"mean": 2.763, "standard_error": 0.006, "cells": 6}, "mean_bond_length_angstrom": {"mean": 2.615, "standard_error": 0.004, "cells": 6}, "formation_energy_ev_per_atom": {"mean": 0.07, "standard_error": 0.003, "cells": 6}, "reuss_lower_bound_on_youngs_modulus_gpa": null, "neighbours": {"As": {"As": {"number": 0.967, "median_distance_angstrom": 2.49}, "Ge": {"number": 0.867, "median_distance_angstrom": 2.487}, "Te": {"number": 1.192, "median_distance_angstrom": 2.639}}, "Ge": {"As": {"number": 0.642, "median_distance_angstrom": 2.487}, "Ge": {"number": 0.272, "median_distance_angstrom": 2.522}, "Te": {"number": 2.821, "median_distance_angstrom": 2.636}}, "Te": {"As": {"number": 0.45, "median_distance_angstrom": 2.639}, "Ge": {"number": 1.437, "median_distance_angstrom": 2.636}, "Te": {"number": 0.283, "median_distance_angstrom": 2.837}}}, "spectrum": {"note": "Near and below the gap it includes the defect states that so fast a quench leaves. There one cell's transition can dominate, and so coarse a mesh can exaggerate it. Points that those lowest transitions dominate are left out.", "photon_energy_ev": [0.1, 1.1, 1.6, 2.1, 2.6, 3.1, 3.6], "epsilon_2": [0.0, 5.942, 10.703, 12.783, 13.639, 13.31, 13.26]}, "each_cells_hse06_gap_between_levels_at_gamma_ev": [0.626, 0.817, 0.78, 0.602, 0.71, 0.963], "hse06_shift_of_the_spectrum_ev": 0.314, "each_cells_refractive_index": [4.355, 4.083, 4.291, 4.545, 4.327, 3.903], "notes_on_the_results": {"why_null": "Values of youngs_modulus_gpa and reuss_lower_bound_on_youngs_modulus_gpa that aren't known to be sound are left out.", "remarks": ["HSE06's highest filled and lowest empty levels at Γ may be a defect's.", "HSE06's shift is how much further apart it puts the six levels on each side of the gap, on average, than r²SCAN does.", "Tauc's line is fitted to the cells' mean r²SCAN spectrum of independent electrons, raised by HSE06's shift, where α is 100,000 to 400,000 cm⁻¹.", "The cells that have a spectrum have a mean density of 5.295 g/cm³.", "These cells' mean spectrum absorbs at the index's wavelength (α is about 20,000 cm⁻¹), so that figure is the real part."]}, "run_times": ["melt and quench on a learned NEP in LAMMPS, and an anneal on PET-MAD-S 1.6, 6 runs (100 atoms): 1,000 to 1,031 s each on 4 vCPUs (AMD EPYC).", "r²SCAN+rVV10 relaxation in our DFT code, 6 runs (100 atoms): 60 to 122 s each on 8 vCPUs (AMD EPYC).", "r²SCAN optical spectrum and HSE06 levels in our DFT code, 6 runs (100 atoms): 112 to 161 s each on 16 vCPUs (AMD EPYC, Intel Xeon)."]}